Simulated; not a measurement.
{"formula": "La2Pt3Al4Ge", "space_group": "P-4m2", "property": "optical response and colour of a metal", "method": {"name": "r²SCAN", "program": "dft", "known_error": "In our tests on 21 metals, its reflectance near 633 nm missed the measured one by 4 percentage points in the median, but by 19 to 28 in copper, TiN and AuAl₂, and in an earlier test by 38 in VN."}, "notes": ["The spectrum is that of independent particles, without local fields or spin–orbit coupling. The free electrons' damping isn't calculated, but taken as 0.1 eV. The transitions between bands are smeared by 0.1 eV, and their lifetimes, which would smooth peaks and dips, are left out.", "A reflectance is a flat surface's at normal incidence, and the colour is that of its mirror reflection in daylight. They and ε are means over polarisations. The film is free-standing and has that mean ε, and the sunlight is AM1.5G. The sphere is far smaller than the wavelength, and a value for a range is a mean over photon energy.", "r²SCAN misplaces the f levels of La, so the transitions from or to them are unreliable.", "The lowest plasmon is taken as the first energy at which ε₁ rises through zero with an ε₂ under 2, or under 5 if that zero is sharp. The strongest peak of energy loss can lie far higher. Over 8 eV ε₁ often grazes zero, so the plasmon can be many eV wide, and another zero could have counted. Its energy hasn't been tested against measurement."], "structure": {"cell": {"a": 4.384, "c": 10.26}, "sites": [["La", "2g", 0, 0.5, 0.2475], ["Pt", "1a", 0, 0, 0], ["Pt", "2g", 0, 0.5, 0.6264], ["Al", "1c", 0.5, 0.5, 0.5], ["Al", "1d", 0, 0, 0.5], ["Al", "2g", 0, 0.5, 0.8661], ["Ge", "1b", 0.5, 0.5, 0]], "relaxed_in": "r²SCAN", "starting_structure": "a calculated one from the Alexandria database"}, "values": {"unscreened_plasma_energy_of_free_electrons_eV": 3.99, "least_unscreened_plasma_energy_over_polarisations_eV": 2.03, "polarisation_of_plasmon_and_onset": "across c", "lowest_plasmon_eV": 14.79, "interband_onset_eV": null, "reflectance_percent": {"450 nm": 51, "550 nm": 50, "633 nm": 55, "650 nm": 55}, "permittivity_at_633_nm": {"ε1": -2.9, "ε2": 17}, "interband_ε2": {"0.5 eV": 77, "0.75 eV": 53, "1 eV": 37, "1.25 eV": 26, "1.5 eV": 19, "2 eV": 17, "3 eV": 9.8, "5 eV": 8.2}, "plasmonic_quality_−ε1/ε2_at_633_nm": 0.17, "colour_CIELAB": {"L*": 77, "a*": 4, "b*": 1, "C*": 4}, "sunlight_absorbed_by_an_opaque_piece_percent": 39, "daylight_through_a_10_nm_film_percent": 30, "width_of_hyperbolic_range_eV": 0.0, "absorption_of_a_small_sphere_in_water_um2_per_um3": {"400 to 700 nm": 20, "700 to 1350 nm": 5.4}, "mean_interband_ε2_from_800_to_2500_nm": 40}, "ground_state": {"method": "r²SCAN", "program": "dft", "energy_above_hull_meV_per_atom": 66, "magnetic_order": "none"}, "notes_on_the_results": {"notes": ["The free electrons' plasma energy is 3.99 eV (4.7 across c and 2.0 along c). The plasmon is given for light polarised across c, where the crystal conducts best. That polarisation's ε₁ first rises through zero at 2.27 eV, but with an ε₂ of 13 that is too damped to count as a plasmon. The lowest zero that is sharp, or has little loss, is the plasmon at 14.79 eV.", "For light polarised across c, the ε₂ of the transitions between bands is already over 1 at 0.3 eV, the lowest energy that is looked at, so no onset is given. A clear window, in which it stays under 1 just above the plasmon, is looked for only where the plasmon lies under 5 eV.", "At 633 nm, depending on the polarisation, it reflects 53% across c and 59% along c, a contrast of 6 points.", "The absorption of a small sphere of it in water has no strong, clear peak between 0.5 and 5 eV, but rises to 60 μm² per μm³ by 5 eV. The sphere's plasmon needs ε₁ near −3.5 and a small ε₂.", "From 3.82 eV to 4.50 eV, ε₁ is negative for one polarisation and positive for another, and that is the widest of several such stretches. But to count as hyperbolic it has to be larger in size than ε₂ in both, and no such range is 0.05 eV wide. Within that stretch it comes nearest at 4.03 eV, where ε is −0.62 + 9.2i across c and 0.66 + 9.8i along c."]}, "run_times": {"this_property": ["r²SCAN single point with independent-particle optics (10 atoms, 294 k-points, 147-point k-mesh for the optics, 150 bands, k·p interpolation between the k-points): 75 s on 4 vCPUs (Intel Xeon)."]}}